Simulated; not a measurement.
{"series": "Exchange of hydroxide, oxide or water for C₃H₄O₄, to give W(VI) with n × malonate, at a net charge of 0", "what_changes": "the number of ligands, n", "about": "These values are gathered from the members' own records, and the series may have further members that aren't given here. A pair of members is compared in the methods that have both. The methods disagree on it if two put it in opposite orders, each by more than any stated margin, and it's otherwise too close to tell if one is within that margin. Signs are counted likewise. A percentage is null where the mean size is within the margin. Agreement between methods doesn't show that they're right.", "quantities": [{"quantity": "log₁₀ K of exchange, with 12 outer waters", "methods_and_checks": ["Single points in def2-TZVPD and SMD water, with any CCSD(T) in a local approximation (DLPNO) and near its basis limit, on B3LYP-D4's structures and vibrations of the lowest forms that a learned potential proposed, at 25 °C. Any CCSD(T) has ωB97M-V's outer waters. All methods share their arrangements, which scatter by about 6 kJ/mol a solute, so small differences between members may be chance. We found too few measured constants of this sort to check it. As a rough guide, this is the check of our binding constants. Against 553 binding constants that were measured, or follow from measured constants, ωB97M-V's values with 12 outer waters were 2.5 powers of ten off on average (50% of their mean size), with a mean error of +1.8.", {"for": ["n = 1"], "about": "The local approximation can err more for a metal's oxo ions than for other species. On seven such reactions it was within 0.04 eV of canonical CCSD(T) for four, and off by 1.0, 2.2 and 2.3 powers of ten for the rest, the last being for HMnO₄'s pKa with no outer waters, which it puts at −2.0 against the canonical −4.3 (about 50% off)."}], "members": [{"member": "n = 1", "note": "[WO₂(OH)₂(H₂O)₂] + C₃H₄O₄ ⇌ [WO₂(C₃H₃O₄)(OH)(H₂O)] + 2 H₂O.", "ωB97M-V": 1.0, "PBE0-D3(BJ)": 1.4, "r²SCAN-D4": 0.1, "CCSD(T)": 1.3}, {"member": "n = 2", "note": "[WO₂(C₃H₃O₄)(OH)(H₂O)] + C₃H₄O₄ ⇌ [WO₂(C₃H₃O₄)₂(H₂O)] + H₂O. Its record lists a doubt.", "ωB97M-V": -0.5, "PBE0-D3(BJ)": -1.1, "r²SCAN-D4": -1.2}], "agreement": {"margin": 0.5, "all methods": {"on_each_member's_sign": {"agree": 0, "disagree": 0, "too_close_to_tell": 2}, "on_each_pair's_order": {"agree": 1, "disagree": 0}}, "PBE0-D3(BJ) against ωB97M-V": {"on_each_member's_sign": {"agree": 1, "disagree": 0, "too_close_to_tell": 1}, "on_each_pair's_order": {"agree": 1, "disagree": 0}, "mean_difference": -0.1, "mean_absolute_difference_as_percent_of_the_mean_size": 66.7, "mean_absolute_difference_in_changes_between_members_as_percent_of_their_mean_size": 66.7}, "r²SCAN-D4 against ωB97M-V": {"on_each_member's_sign": {"agree": 0, "disagree": 0, "too_close_to_tell": 2}, "on_each_pair's_order": {"agree": 1, "disagree": 0}, "mean_difference": -0.8, "mean_absolute_difference_as_percent_of_the_mean_size": 106.7, "mean_absolute_difference_in_changes_between_members_as_percent_of_their_mean_size": 13.3}}}, {"quantity": "log₁₀ K of exchange, with no outer waters", "methods_and_checks": ["Single points in def2-TZVPD and SMD water, with any CCSD(T) in a local approximation (DLPNO) and near its basis limit, on B3LYP-D4's structures and vibrations of the lowest forms that a learned potential proposed, at 25 °C. Each species' form was chosen by ωB97M-V, allowing for outer waters, and so needn't be its lowest without them, or in another method. We found too few measured constants of this sort to check it. As a rough guide, this is the check of our binding constants. Against 553 binding constants that were measured, or follow from measured constants, ωB97M-V's values with no outer waters were 9.3 powers of ten off on average (185% of their mean size), with a mean error of +9.3.", {"for": ["n = 1"], "about": "The local approximation can err more for a metal's oxo ions than for other species. On seven such reactions it was within 0.04 eV of canonical CCSD(T) for four, and off by 1.0, 2.2 and 2.3 powers of ten for the rest, the last being for HMnO₄'s pKa with no outer waters, which it puts at −2.0 against the canonical −4.3 (about 50% off)."}], "members": [{"member": "n = 1", "note": "[WO₂(OH)₂(H₂O)₂] + C₃H₄O₄ ⇌ [WO₂(C₃H₃O₄)(OH)(H₂O)] + 2 H₂O.", "ωB97M-V": 1.4, "PBE0-D3(BJ)": 1.8, "r²SCAN-D4": 1.4, "LC-ωPBE-D3(BJ)": 2.2, "CCSD(T)": 1.7}, {"member": "n = 2", "note": "[WO₂(C₃H₃O₄)(OH)(H₂O)] + C₃H₄O₄ ⇌ [WO₂(C₃H₃O₄)₂(H₂O)] + H₂O. Its record lists a doubt.", "ωB97M-V": -4.0, "PBE0-D3(BJ)": -4.1, "r²SCAN-D4": -4.0, "LC-ωPBE-D3(BJ)": -4.2}], "agreement": {"margin": 0.5, "all methods": {"on_each_member's_sign": {"agree": 2, "disagree": 0}, "on_each_pair's_order": {"agree": 1, "disagree": 0}}, "PBE0-D3(BJ) against ωB97M-V": {"on_each_member's_sign": {"agree": 2, "disagree": 0}, "on_each_pair's_order": {"agree": 1, "disagree": 0}, "mean_difference": 0.15, "mean_absolute_difference_as_percent_of_the_mean_size": 9.3, "mean_absolute_difference_in_changes_between_members_as_percent_of_their_mean_size": 9.3}, "r²SCAN-D4 against ωB97M-V": {"on_each_member's_sign": {"agree": 2, "disagree": 0}, "on_each_pair's_order": {"agree": 1, "disagree": 0}, "mean_difference": 0.0, "mean_absolute_difference_as_percent_of_the_mean_size": 0.0, "mean_absolute_difference_in_changes_between_members_as_percent_of_their_mean_size": 0.0}, "LC-ωPBE-D3(BJ) against ωB97M-V": {"on_each_member's_sign": {"agree": 2, "disagree": 0}, "on_each_pair's_order": {"agree": 1, "disagree": 0}, "mean_difference": 0.3, "mean_absolute_difference_as_percent_of_the_mean_size": 18.5, "mean_absolute_difference_in_changes_between_members_as_percent_of_their_mean_size": 18.5}}}, {"quantity": "the product's shortest bond from the centre to that ligand, in Å", "methods_and_checks": ["B3LYP-D4 in C-PCM water, with no outer waters. Each species' form was chosen by ωB97M-V, allowing for outer waters, and so needn't be its lowest without them, or in another method."], "members": [{"member": "n = 1", "note": "In [WO₂(C₃H₃O₄)(OH)(H₂O)].", "B3LYP-D4": 2.017}, {"member": "n = 2", "note": "In [WO₂(C₃H₃O₄)₂(H₂O)].", "B3LYP-D4": 1.962}]}]}